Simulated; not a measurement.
{"property": "adsorption energy", "adsorbate": "H2S", "adsorbate_name": "hydrogen sulfide", "adsorbate_formula": "H2S", "surface": "W(110), with half a layer of O in threefold hollows (2×1)", "series": ["Adsorption of the hydrides of Si, P, S and Cl on W(110), with half a layer of O in threefold hollows (2×1), changing the element", "Adsorption of H2S and the thiols, RSH, on W(110), with half a layer of O in threefold hollows (2×1), changing the group R", "Adsorption of H2S on metals with adsorbed O, changing the metal, with its usual cover of O"], "definition": "The energy of the slab with one adsorbate, less those of the relaxed clean slab and the free adsorbate, so that a negative one means binding. It has no zero-point, thermal or spin–orbit term.", "method": "Plane-wave PAW DFT, with a dipole correction and Gaussian smearing of 0.2 eV, extrapolated to none. r²SCAN+rVV10 relaxed the slabs at a cutoff of 570 eV with a Γ-centred 3×3 mesh. rev-vdW-DF2, vdW-DF2 and RPBE each relaxed the lowest structure and its references again, with no search of its own (so a looser form may be lower in it) and with the slab scaled to its own lattice, at 510 eV (570 for vdW-DF2). The free adsorbate is in a box, at Γ with 0.01 eV of smearing. The DFT code's cutoffs are the middle of a smooth edge, and its single points have its search for lower electronic states. The slab's runs have no spin.", "slab": "The slab was cut from the bulk crystal, with 4 atomic layers. The lowest 2 are held at the bulk's places. Its cell has 64 W and 8 O, and one adsorbate on one side, which is 0.88 per nm².", "search": "The learned potential PET-MAD with D3 and another learned potential proposed poses from 208 starts and 24 further moves. DFT took a few steps in 12 trials, and went on to relax 6. The search was for the whole molecule, and didn't look for its reactions, whose products may lie much lower. Starts were put in contact, so a barrier may lie between the gas and a structure here.", "known_errors": "This sort of face wasn't checked against measurements. On others r²SCAN+rVV10 mostly bound small adsorbates too strongly, with mean errors of 23% for atoms, radicals and CO on bare metals, 31% for other molecules there and 41% on bare conducting compounds. Against the RPA on its own structures, on Cu, Ru, Mo and TiN, r²SCAN+rVV10 bound molecules more strongly by 0.42 eV on average (44%, in 38 cases), and atoms and radicals by 0.45 eV (12%, in 17). rev-vdW-DF2 did so by 21% and 13%. In 70 random cases, two searches that were at least as thorough as this one differed by over 0.05 eV in five (by up to 1.2 eV, or about 50%), and in a sixth only one of them found a minimum with the molecule whole. So a lower structure is missed in a few per cent or more. In 25 cases, 1.3 to 2 times the area moved the energy by 0.02 eV on average (1%), and 0.19 at most. On ten metallic faces two more held layers moved CO's and O's energies by 0.06 eV on average (2%), and by 0.13 at most.", "adsorption_energy_eV": {"r²SCAN+rVV10": -0.76, "rev-vdW-DF2": -0.71, "vdW-DF2": -0.41, "RPBE": -0.13}, "agreement": "The 4 functionals agree on the sign. They span 0.63 eV, or 83% of r²SCAN+rVV10's value.", "lower_product_from_another_start": {"about": "So in r²SCAN+rVV10 the whole adsorbate is at best metastable. The barrier to this wasn't calculated and may be high, and other products may lie lower.", "binding": "It is split into SH (bonded to the surface's W) and H (bonded to the surface's W). Within the adsorbate 1 S–H bond opened.", "energy_from_the_same_zero_eV": {"r²SCAN+rVV10": -2.11, "rev-vdW-DF2": -1.9, "vdW-DF2": -1.26, "RPBE": -1.22}}, "in_r²SCAN+rVV10": {"geometry": {"about": "A bond here is a distance within 0.4 Å of the sum of two covalent radii, or 0.3 Å with H.", "binding": "Its S is bonded to 1 W of the surface.", "bonds_to_the_surface": {"adsorbate S (which had bonds to 2 H) to surface W (which had 1 O among its neighbours)": {"ang": [2.57], "bond_index_ICOBI": [0.42]}}, "height_of_its_lowest_S_over_the_outermost_O_ang": 1.41, "its_most_changed_bonds_free_and_adsorbed_ang": {"S–H": [[1.341, 1.355], [1.341, 1.355]]}, "angles_free_and_adsorbed_deg": {"at its bonded S": [[91.9], [91.3]]}, "largest_move_in_the_slab_but_for_H_ang": {"O": 0.15}, "shortest_distance_to_its_periodic_images_ang": 9.11}, "parts_of_the_energy_eV": {"straining_the_slab": 0.22, "straining_the_adsorbate": 0.01, "joining_the_two_in_those_shapes": -0.99}, "rVV10's_term_within_the_whole_eV": -0.24, "bader_charges_e": {"net_on_the_adsorbate's_atoms": 0.07, "at_its_closest_bonds_before_and_after": {"adsorbate S (which had bonds to 2 H)": [0.06, 0.0], "surface W (which had 1 O among its neighbours)": [0.38, 0.47]}}, "dipole_of_the_free_adsorbate_debye": 1.01, "work_function_clean_and_covered_eV": [5.13, 4.55], "d_band_centre_of_the_clean_site_from_the_fermi_level_eV": {"W": -0.18}, "vibrations": {"about": "Harmonic and unscaled. The slab is fixed but for atoms bonded to the adsorbate (unless 6.5 or more times as heavy as their partner), so some modes are partly the slab's. The zero-point change is with all of it fixed. The adsorbed list has only modes with over 12% of their kinetic energy on the adsorbate. Modes against the surface are rough, and those under 100 cm⁻¹ aren't listed.", "free_per_cm": [2717, 2702, 1202], "adsorbed_per_cm": [2569, 2565, 1182, 579, 550, 230, 204, 135, 123, 117], "change_of_zero_point_energy_on_adsorption_eV": 0.09}, "other_relaxed_structures": [{"binding": "Its S is bonded to 2 W of the surface.", "closest_bonds": ["adsorbate S (which had bonds to 2 H) to surface W (which had 1 O among its neighbours), 2.49 Å", "adsorbate S (which had bonds to 2 H) to surface W (which had 2 O among its neighbours), 2.50 Å"], "energy_from_the_same_zero_eV": -0.65}], "structure": {"about": "In Å, from the slab's nearest atom, with z along the outward normal.", "cell_ang": [[10.951, 0.0, 0.0], [-3.65, 10.325, 0.0], [0.0, 0.0, 25.0]], "adsorbate": ["S -2.82 1.23 1.40", "H -2.67 2.46 1.95", "H -1.57 0.88 1.76"], "nearest_atoms_of_the_slab": ["O 0.00 0.00 0.00", "W -2.38 1.72 -1.09", "O -0.78 2.67 0.00", "O -5.47 0.00 -0.02", "W -5.00 1.65 -1.18", "W -1.44 -0.83 -1.22", "O -1.82 5.17 -0.02", "W -4.07 -0.94 -1.17", "W 0.50 1.66 -1.17", "W -3.25 4.35 -1.22"]}}, "as_the_other_functionals_relaxed_it": {"rev-vdW-DF2": {"lattice_longer_by_percent": 0.3, "bond_from_its_S_to_W_ang": 2.58}, "vdW-DF2": {"lattice_longer_by_percent": 2.7, "bond_from_its_S_to_W_ang": 2.79}, "RPBE": {"lattice_longer_by_percent": 1.1, "bond_from_its_S_to_W_ang": 2.64}}, "orbital_levels_from_the_vacuum_eV": {"about": "An empty level within 1.2 eV of the vacuum is left out.", "r²SCAN+rVV10": {"free_adsorbate": {"highest_filled": -6.54}}}, "runs_below": "They are those on the slab with its adsorbate, and any that ran out of memory. The references' had like inputs, and are left out with their warnings. The first steps were stopped after six on purpose, which the DFT code can call a failure.", "run_times": ["relaxations with a learned potential, and not DFT (75 atoms): 15 s on one shared H100.", "search for poses with the learned potential PET-MAD-S 1.6.0 and D3 (75 atoms): 367 s on 16 vCPUs (Intel Xeon).", "r²SCAN+rVV10 first steps from several poses in the DFT code, 4 runs (75 atoms): 593 to 1,986 s each on 8 vCPUs (AMD EPYC).", "r²SCAN+rVV10 relaxation, 2 runs (75 atoms): 331 to 391 s each on 8 vCPUs (AMD EPYC).", "r²SCAN+rVV10 forces at displaced structures, for vibrations, in the DFT code (75 atoms): 2,420 s on 8 vCPUs (AMD EPYC).", "run in the DFT code that needed more memory, 2 runs: 389 to 485 s each on 8 vCPUs (AMD EPYC).", "r²SCAN+rVV10 single point (75 atoms): 341 s on 16 vCPUs (AMD EPYC).", "r²SCAN+rVV10 single point, 3 runs (75 atoms): 257 to 343 s each on 8 vCPUs (AMD EPYC).", "rev-vdW-DF2 relaxation, 2 runs (75 atoms): 165 to 316 s each on 8 vCPUs (AMD EPYC).", "rev-vdW-DF2 single point, 2 runs (75 atoms): 86 to 95 s each on 8 vCPUs (AMD EPYC).", "vdW-DF2 relaxation, 2 runs (75 atoms): 257 to 388 s each on 8 vCPUs (AMD EPYC).", "vdW-DF2 single point, 2 runs (75 atoms): 236 to 315 s each on 8 vCPUs (Intel Xeon).", "RPBE relaxation, 2 runs (75 atoms): 164 to 165 s each on 8 vCPUs (AMD EPYC).", "RPBE single point, 2 runs (75 atoms): 63 to 77 s each on 8 vCPUs (AMD EPYC)."]}